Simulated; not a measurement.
{"formula": "YPd12B4", "space_group": "Im-3", "property": "plasma frequency and Fermi velocity", "method": {"name": "r²SCAN", "program": "The DFT code and BoltzTraP2 26.3.1", "known_error": "In our tests on 28 metals, its plasma frequencies missed the measured ones by 13% in the median and were mostly too high, most of all in the magnets Fe and FeSn, at 1.7 and 2.6 times the measured."}, "notes": ["BoltzTraP2 interpolated the bands from 148 irreducible k-points. The sums over the Fermi surface are at 300 K, without spin–orbit coupling. The plasma frequency is Drude's, unscreened. All electrons are taken to have one mean free path λ, which isn't calculated. Correlations that make electrons heavier are left out."], "structure": {"cell": {"a": 7.848}, "sites": [["Y", "2a", 0, 0, 0], ["Pd", "24g", 0, 0.1807, 0.3217], ["B", "8c", 0.25, 0.25, 0.25]], "relaxed_in": "r²SCAN", "starting_structure": "a calculated one from the Alexandria database"}, "values": {"plasma_frequency_eV": 3.03, "rms_fermi_velocity_1e5_m_per_s": 5.31, "resistivity_times_mean_free_path_1e-16_ohm_m2": 29.4}, "ground_state": {"method": "r²SCAN", "program": "dft", "energy_above_hull_meV_per_atom": 40, "magnetic_order": "none"}, "notes_on_the_results": {"notes": ["On their own k-mesh, these sums have 0.18 states per eV and atom at the Fermi level."]}, "run_times": {"this_property": ["r²SCAN single point with band energies (17 atoms, 6×6×6 k-mesh, bands at 24 k-points): 20 s on 4 vCPUs (Intel Xeon).", "r²SCAN single point with band energies, 4 runs (17 atoms, 6×6×6 k-mesh): from 18 s (bands at 57 k-points) to 55 s (bands at 320 k-points) on 16 vCPUs, summing to 2.1 min.", "BoltzTraP2, band interpolation and Boltzmann transport, 3 runs (17 atoms, 6 bands): from 4 s (148 irreducible k-points) to 6 s (57 irreducible k-points) on 4 vCPUs (AMD EPYC), summing to 15 s.", "Together these used 35 vCPU-minutes."]}}